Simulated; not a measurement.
{"formula": "LiBr", "space_group": "Fm-3m", "property": "the gap in a hybrid that is tuned to an exact condition in this crystal", "method": {"name": "an optimally tuned hybrid, starting from the crystal as relaxed in r²SCAN", "program": "Our DFT code; Quantum ESPRESSO 7.5 and the patched development version 8.0dev_s227 for the tuning; Wannier90 4.0.3", "run_in": "an optimally tuned hybrid with spin–orbit coupling", "in_general": "It is a PBE-based variant of Wing et al.'s hybrid (arXiv:2012.03278). Exact exchange has a share 1/ε∞ at long range. At short range it is tuned until removing an electron from a valence Wannier function costs its level's depth. Elements beyond Ni bring spin–orbit coupling. On 16 simple solids' measured cells, ours missed measured gaps by 0.13 eV on average, 0.4 at worst, allowing for omitted zero-point motion. Quantum ESPRESSO gives the energies, Wannier90 the function, pydefect the images' term and our DFT code the bands. Our own scripts find the share and the function's level and spread, and take spin–orbit coupling and off-mesh edges from a simpler hybrid.", "caveats": ["With r²SCAN's permittivity in place of a hybrid's, this version's gaps lay 0.1 eV under the published method's on average in 16 solids, and 0.3 eV under at most."]}, "notes": ["The crystal as relaxed in r²SCAN was calculated, with no atom moved, in a hybrid based on PBE whose share of exact exchange changes smoothly with the distance between electrons, from one value to another, and is half-way at 1.3 Å. That distance, set by a range parameter of 0.2 per bohr, is held fixed. Quantum ESPRESSO and Wannier90 tuned the share, and our DFT code gave the bands.", "The share at short range was tuned on a Wannier function of the topmost isolated valence bands (3 per formula unit), the one whose mean level was highest in a first trial. Its centre is at Br, and its spread is 1.74 Å².", "This is the gap of a rigid lattice. Zero-point motion narrows MgO's by 0.5 eV and LiF's by 1.2 (Miglio et al., arXiv:2011.12765; Engel et al., arXiv:2205.04265)."], "values": {"band_gap_by_the_optimally_tuned_hybrid_in_eV": 7.77, "excess_of_the_least_direct_gap_over_the_band_gap_by_the_optimally_tuned_hybrid_in_eV": 0, "tuned_share_of_exact_exchange_at_short_range_in_%": 48, "spread_of_the_Wannier_function_that_it's_tuned_on_in_Å²": 1.74}, "structure": {"cell": {"a": 5.481}, "sites": [["Li", "4a", 0, 0, 0], ["Br", "4b", 0.5, 0.5, 0.5]], "relaxed_in": "r²SCAN", "starting_structure": "a measured one from the Crystallography Open Database"}, "notes_on_the_results": {"notes": ["At long range the share is 31.1%, the inverse of the electronic permittivity, which by perturbation theory in r²SCAN is 3.21.", "In exact theory, taking an electron out of the highest filled level costs just that level's depth. A solid's bands are too spread out to show whether a hybrid obeys this, so it is asked of the function. In a cell of 40 atoms, with 0.69 eV added for the hole's periodic images, taking the electron out cost 0.38 eV more than the depth at a share of 32%, and 0.05 eV more than the depth at a share of 46%. A straight line through those gives the tuned share, 48.0%. An error of a tenth in the images' term would move that by 2.9 points.", "Band gap in the tuned hybrid, with spin–orbit coupling: 7.77 eV, direct, at Γ. Without the coupling the band gap is 7.97 eV."]}, "run_times": {"this_calculation": ["Our DFT code, r²SCAN DFPT permittivity and Born charges with their ground state (2 atoms, 6×6×6 k-mesh, 6×6×6 k-mesh for the field's response in a reduced basis): 13 s on 4 vCPUs (Intel Xeon).", "pydefect, image-charge correction: 2 s on 4 vCPUs (AMD EPYC).", "Our DFT code, PBE-based global hybrid single point with band energies (2 atoms, 5×5×5 k-mesh, bands at 2 k-points): 2 s on 16 vCPUs (AMD EPYC).", "Our DFT code, range-separated hybrid single point (2 atoms, 5×5×5 k-mesh): 2 s on 16 vCPUs (Intel Xeon).", "Our DFT code, r²SCAN+SOC single point with band energies (2 atoms, 5×5×5 k-mesh, with a search for the band edges over many further k-points): 2 s on 4 vCPUs (Intel Xeon).", "Our DFT code, PBE-based global hybrid+SOC single point with band energies (2 atoms, 5×5×5 k-mesh, bands at 1 k-point): 17 s on 16 vCPUs (Intel Xeon)."]}}